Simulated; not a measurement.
{"formula": "NaClO4", "space_group": "Cmcm", "property": "Seebeck coefficient against doping and temperature", "of": {"carriers": "holes"}, "method": {"name": "Boltzmann equation at a constant relaxation time, on HSE06's bands with spin–orbit coupling, as our own script fitted them to its levels and r²SCAN's", "program": "The DFT code and BoltzTraP2 26.3.1", "known_error": "In our only tests with gaps over 1 eV in r²SCAN, on three oxides and TiCoSb, whose gaps reach 2.2 eV, it fell short of all 14 measured coefficients, typically by a third."}, "notes": ["BoltzTraP2 interpolated the bands from 136 k-points that symmetry leaves distinct, and misses further points near the edges by about 1 meV.", "Each mass is that of one parabolic band with as many holes and the same conductivity or Seebeck coefficient.", "The values without an axis are for grains of all orientations side by side.", "While one sign of carrier conducts, the coefficient depends on how the relaxation time changes with energy, and not on its length. The second set of values has scattering in proportion to the density of states, which in doped crystals missed measurements by more, nearly always falling short, and sometimes had the wrong sign.", "Doping only moves the Fermi level in the static crystal's bands, which is crude at 10²¹ per cm³. Phonon drag and polarons are left out, and whether the crystal can be so doped or so heated isn't calculated.", "The remaining notes are on the crystal's structure and ground state.", "The gap in r²SCAN is typically 20 to 30% too narrow, by our tests."], "caution": "Some of these results are doubtful; see the notes after them.", "structure": {"cell": {"a": 7.051, "b": 6.375, "c": 7.044}, "sites": [["Na", "4c", 0, 0.1571, 0.25], ["Cl", "4c", 0, 0.6605, 0.25], ["O", "8f", 0, 0.2057, 0.5842], ["O", "8g", 0.1664, 0.5274, 0.25]], "relaxed_in": "r²SCAN", "starting_structure": "a measured one from the Crystallography Open Database"}, "values": {"net_doping_per_cm3": [1e+18, 1e+19, 1e+20, 1e+21], "seebeck_coefficient_microvolt_per_K": {"300 K": [799, 601, 403, 210], "600 K": [867, 669, 470, 273], "900 K": [899, 700, 502, 304]}, "seebeck_coefficient_with_scattering_by_density_of_states_microvolt_per_K": {"300 K": [744, 546, 350, 169], "600 K": [840, 642, 444, 250], "900 K": [879, 681, 482, 285]}, "seebeck_coefficient_by_axis_microvolt_per_K": {"a": {"300 K": [792, 593, 396, 206], "600 K": [865, 666, 468, 271], "900 K": [897, 698, 500, 302]}, "b": {"300 K": [810, 611, 413, 219], "600 K": [875, 677, 478, 281], "900 K": [905, 706, 508, 309]}, "c": {"300 K": [798, 599, 400, 201], "600 K": [848, 650, 451, 253], "900 K": [886, 688, 490, 292]}}, "conductivity_over_relaxation_time_1e18_per_ohm_m_s": {"300 K": [0.0052, 0.052, 0.52, 4.9], "600 K": [0.0041, 0.041, 0.4, 3.9], "900 K": [0.0033, 0.033, 0.33, 3.3]}, "conductivity_over_relaxation_time_by_axis_1e18_per_ohm_m_s": {"a": {"300 K": [0.008, 0.08, 0.79, 7.4], "600 K": [0.006, 0.06, 0.6, 5.8], "900 K": [0.0049, 0.049, 0.49, 4.8]}, "b": {"300 K": [0.0057, 0.057, 0.57, 5.6], "600 K": [0.0048, 0.048, 0.48, 4.7], "900 K": [0.0041, 0.041, 0.41, 4.0]}, "c": {"300 K": [0.0018, 0.018, 0.18, 1.7], "600 K": [0.0013, 0.013, 0.13, 1.2], "900 K": [0.00097, 0.0097, 0.096, 0.93]}}, "fermi_level_below_the_valence_band_top_eV": {"300 K": [-0.18, -0.12, -0.06, 0.01], "600 K": [-0.41, -0.29, -0.17, -0.05], "900 K": [-0.67, -0.49, -0.31, -0.12]}, "conductivity_mass_in_electron_masses": {"300 K": [5.4, 5.4, 5.5, 5.7], "600 K": [6.9, 7.0, 7.0, 7.2], "900 K": [8.5, 8.5, 8.5, 8.7]}, "seebeck_mass_in_electron_masses": {"300 K": [11, 11, 11, 10], "600 K": [9.0, 9.0, 9.0, 8.8], "900 K": [7.7, 7.7, 7.7, 7.5]}, "highest_power_factor_over_relaxation_time_1e10_W_per_m_K2_s": {"300 K": 22, "600 K": 29, "900 K": 30}, "doping_at_that_power_factor_per_cm3": {"300 K": 1e+21, "600 K": 1e+21, "900 K": 1e+21}, "seebeck_coefficient_at_that_power_factor_microvolt_per_K": {"300 K": 210, "600 K": 273, "900 K": 304}, "gap_of_these_bands_eV": 7.88}, "ground_state": {"method": "r²SCAN", "program": "dft", "energy_above_hull_meV_per_atom": 66, "magnetic_order": "none"}, "notes_on_the_results": {"notes": ["The holes are so heavy that they may hop rather than move in bands, which the calculation assumes.", "The bands are r²SCAN's, corrected by a fit to HSE06's own levels at 52 k-points. Near the edges the fit misses a point that is left out of it by about 1 meV, on average.", "The bands have a gap of 7.88 eV, against a gap of 6.63 eV in r²SCAN with spin–orbit coupling.", "Within 0.3 eV of their top, the valence bands have maxima at the zone-boundary point k = (1, 0, 0) (one valley), at the zone-boundary point k = (0.5, 0.5, 0) (2 valleys, 0.01 eV lower), at the zone-boundary point k = (1, 0, 0.5) (one valley, 0.02 eV lower), at a point near k = (0, 0.81, 0) (2 valleys, 0.12 eV lower) and further off at other points. Here k is in the reciprocal axes of the conventional cell. Valleys with a barrier of under 15 meV between them count as one.", "The highest power factor is sought among the dopings of 10¹⁷ to 10²¹ per cm³ that give the coefficient the carriers' own sign, and leave the Fermi level within 0.5 eV of the gap. At 300, 600 and 900 K it is still rising at one of those limits."]}, "run_times": {"this_property": ["r²SCAN+SOC single point with band energies, 6 runs (12 atoms, 72 k-points): from 4 s (bands at 17 k-points) to 14 s (bands at 55 k-points) on 16 vCPUs, summing to 57 s.", "Gaussian-process model of a hybrid's correction to the bands, 3 runs: 1 to 2 s each on 4 vCPUs (AMD EPYC), summing to 5 s.", "HSE06+SOC single point with band energies, 2 runs (12 atoms, 32 k-points, light settings): 49 s (bands at 18 k-points) and 86 s (bands at 22 k-points) on 16 vCPUs (Intel Xeon).", "BoltzTraP2, band interpolation and Boltzmann transport (12 atoms, 8 bands, 136 irreducible k-points): 6 s on 4 vCPUs (AMD EPYC).", "BoltzTraP2, band interpolation and search for valleys (12 atoms, 8 bands, 136 irreducible k-points): 4 s on 4 vCPUs (AMD EPYC).", "Together these used 52 vCPU-minutes."]}}